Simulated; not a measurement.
{"title": "Sb(CH₃)₃(g) → Sb(CH₃)₂* + CH₃*, at two bonded surface atoms (bare Si and bare Si) on otherwise H-covered Si(110)", "sort": "dissociative adsorption", "process": "epitaxy on Si from the vapour, or its doping, pretreatment or contamination", "equation": "Sb(CH₃)₃(g) → Sb(CH₃)₂* + CH₃*", "surface": "H-covered Si(110): unreconstructed. Each dangling bond bears H, except at the reacting site. The site is two bonded surface atoms (Si and Si), which are bare. What it costs to uncover a site isn't counted. In the equation, * marks a group on the surface.", "molecules": ["trimethylantimony"], "series": [{"series": "dissociative adsorption, as the reaction changes (crystal: Si; face: (110); cover of the other sites: H; at two bonded surface atoms (bare Si and bare Si))", "what_changes": "the reaction", "here": "Sb(CH₃)₃(g) → Sb(CH₃)₂* + CH₃*"}, {"series": "dissociative adsorption, as the face changes (reaction: Sb(CH₃)₃(g) → Sb(CH₃)₂* + CH₃*; crystal: Si; cover of the other sites: H)", "what_changes": "the face", "here": "(110), at two bonded surface atoms (bare Si and bare Si)"}, {"series": "dissociative adsorption, as the crystal changes (reaction: Sb(CH₃)₃(g) → Sb(CH₃)₂* + CH₃*; face: (110); cover of the other sites: H; site: two bonded surface atoms)", "what_changes": "the crystal", "here": "Si, at two bonded surface atoms (bare Si and bare Si)"}], "method": {"slab": "The slab has 5 atomic layers, and was built at the bulk's r²SCAN+rVV10 lattice constants. Its lowest layer is held, as is the underside's ending of H. The top's reconstruction and cover were chosen, and weren't tested against others. For this record DFT relaxed all but the 24 held atoms of the slab's 82 (Si₆₀H₂₂), in a periodic cell of 11.53 by 10.87 Å at 90° (1.25 nm²) that is 25 Å high.", "dft": "Plane-wave PAW DFT in our DFT code, with a cutoff of 510 eV (around which the plane waves fade out), a 2×2 mesh of k-points shifted from Γ by 0.5 and 0.5 of a step, Gaussian smearing of 0.02 eV and a dipole correction. Each gas is one molecule in a box, at the same cutoff. Structures were converged on r²SCAN+rVV10's own forces, to 0.03 eV/Å unless a doubt says otherwise, by our optimiser, in which a learned potential only chooses the next point. Each energy is then a single point with a search for lower electronic states, magnetic ones included. The values in HSE06-D3(BJ), rev-vdW-DF2 and RPBE are such single points on r²SCAN+rVV10's structures, and not those methods' own minima or saddles. RPBE has no dispersion term, so can put a state that dispersion binds, as it does a large adsorbed molecule, far too high.", "search": "Paths were searched with the potential PET-MAD (PET-MAD-S 1.6, learned from r²SCAN without spin), with D3(BJ) added. From 2 choices of reacting atoms it relaxed 112 poses with the bonds half made, tried to climb from 22 of them to saddles, and drove the bonds from 10 other starts, and found 8 paths, repeats included. One of the lowest paths was then tried in DFT. Each saddle has a negative curvature in DFT, and was followed down on both sides. A lower path, or another reaction altogether, may exist. Any barrier between the gas and the path's start wasn't searched for in DFT.", "clusters": "A value “on a cluster” is the slab's in HSE06-D3(BJ), plus the named method's less HSE06-D3(BJ)'s on C3H21SbSi6, which is cut from each structure around the reacting atoms, with H on its 10 cut bonds. A gas is its own cluster. Those runs are our DFT code's, all-electron and scalar-relativistic, with the functionals in x2c-TZVPPall with added diffuse functions, and with no counterpoise correction. CCSD(T) is on restricted Hartree–Fock orbitals, with a frozen core and frozen natural orbitals, in x2c-TZVPPall, and MP2 adds the step to x2c-QZVPPall with diffuse functions, without extrapolating. Whatever the cluster leaves out, such as most of a molecule's binding by dispersion, stays the hybrid's. As a test of the cut, the change from r²SCAN+rVV10 to HSE06-D3(BJ) in the reaction energy differs by 0.06 eV between cluster and slab, or 2% of that value.", "zero_point_terms": "They are harmonic, from the vibrations of 13 atoms at and around the reacting bonds, with all the others held. Each is for r²SCAN+rVV10's own states, and needn't suit a method whose value is between others. None is given for a value whose free molecule isn't wholly among those atoms.", "warnings": "The optimiser's points go through the program's interface for dynamics, which can warn of a trajectory's energy whenever the search jumps to an unrelated structure. A real change of electronic state at a given structure shows against its single point, and is then listed as a doubt."}, "known_errors": ["This sort of step missed our check against measurements. Against 3 measured activation energies of hydrides' and HCl's sticking on Si(001) and Ge(001), with zero-point terms added and the lowest of our mechanisms for each, r²SCAN+rVV10 was off by 0.33 eV on average (98% of their mean size), and too low in each. On the same structures the error was 0.26 eV (77%) in HSE06-D3(BJ), 0.21 eV (62%) in rev-vdW-DF2, 0.19 eV (57%) in RPBE. An apparent activation energy of sticking is only a rough measure of the saddle's energy from the gas.", "In 94 random steps of this kind, a second search with two to four times the tries found a path more than 0.1 eV lower, or one with no barrier, in 6, where barriers averaged 1.0 eV. Six slower ones hadn't ended, and neither search can find a mechanism that wasn't among its routes.", "On our structures, mostly of non-metals, VASP's single points repeated 133 of r²SCAN+rVV10's barriers to 0.008 eV on average (1% of their mean size), and 159 reaction energies to 0.012 eV (1%). A finer k-mesh moved such values by under 0.01 eV on average (under 1%), and by 0.17 eV at most.", "Energies are electronic ones, extrapolated to no smearing, with no zero-point, thermal or entropy terms and no spin–orbit coupling. They hold for this slab and coverage, and the slab's size wasn't varied for this case."], "reacting_bonds": {"site_and_mechanism": "Sb(CH₃)₂ goes to a surface Si atom and CH₃ to the other", "bonds_to_form": ["Sb83–Si2", "C84–Si5"], "bonds_to_break": ["Sb83–C84"]}, "outcome": "One saddle was found on the path.", "values": [{"quantity": "barrier", "definition": "The energy of the saddle less that of the path's start.", "eV": {"r²SCAN+rVV10": 1.63, "CCSD(T) on a cluster": null, "HSE06-D3(BJ)": 1.83, "rev-vdW-DF2": 1.75, "RPBE": 1.63, "ωB97M-V on a cluster": null}, "agreement": "The slab's 3 methods with dispersion span 0.20 eV, or 12% of r²SCAN+rVV10's value.", "zero_point_term_to_add_eV": {"r²SCAN+rVV10": -0.13}}, {"quantity": "saddle's energy from the gas", "definition": "The energy of the saddle less that of the reactants apart. It's negative where the saddle lies below the gas's level.", "eV": {"r²SCAN+rVV10": 0.29, "CCSD(T) on a cluster": null, "HSE06-D3(BJ)": 0.25, "rev-vdW-DF2": 0.6, "RPBE": 1.31, "ωB97M-V on a cluster": null}, "agreement": "The slab's 3 methods with dispersion agree on the sign, and span 0.35 eV, or 121% of r²SCAN+rVV10's value. RPBE, without dispersion, has the same sign as r²SCAN+rVV10."}, {"quantity": "reverse barrier", "definition": "The energy of the saddle less that of the path's end.", "eV": {"r²SCAN+rVV10": 2.97, "CCSD(T) on a cluster": null, "HSE06-D3(BJ)": 3.1, "rev-vdW-DF2": 3.04, "RPBE": 2.77, "ωB97M-V on a cluster": null}, "agreement": "The slab's 3 methods with dispersion span 0.13 eV, or 4% of r²SCAN+rVV10's value.", "zero_point_term_to_add_eV": {"r²SCAN+rVV10": -0.14}}, {"quantity": "adsorption energy", "definition": "The energy of the path's start less that of the reactants apart. It's negative where the gas binds. In that state Si2–Sb83 formed already, though none of the step's bonds has parted. Only places near the reacting sites were searched.", "eV": {"r²SCAN+rVV10": -1.34, "CCSD(T) on a cluster": -1.39, "HSE06-D3(BJ)": -1.58, "rev-vdW-DF2": -1.15, "RPBE": -0.32, "ωB97M-V on a cluster": -1.42}, "agreement": "The slab's 3 methods with dispersion agree on the sign, and span 0.43 eV, or 32% of r²SCAN+rVV10's value. RPBE, without dispersion, has the same sign as r²SCAN+rVV10."}, {"quantity": "reaction energy", "definition": "The energy of the path's end less that of the reactants apart. It's negative where the step releases energy. The product is the minimum in which this path ends, and may not be the lowest.", "eV": {"r²SCAN+rVV10": -2.68, "CCSD(T) on a cluster": -2.76, "HSE06-D3(BJ)": -2.86, "rev-vdW-DF2": -2.44, "RPBE": -1.46, "ωB97M-V on a cluster": -2.75}, "agreement": "The slab's 3 methods with dispersion agree on the sign, and span 0.42 eV, or 16% of r²SCAN+rVV10's value. RPBE, without dispersion, has the same sign as r²SCAN+rVV10."}, {"quantity": "reaction energy to the lowest product found", "definition": "The same equation's energy, to the lowest product of a separate search over sites and conformers, which a learned potential proposed and DFT relaxed. No path to that product was calculated. This case's series take this value. Its route or site, before it relaxed: Sb(CH₃)₂ goes to a surface Si atom and CH₃ to the other. In it Si2 is bonded to Si5, Si4, Si14 and Sb83; Si5 is bonded to C84, Si2, Si3 and Si17; Sb83 is bonded to C88, C92 and Si2; C84 is bonded to H86, H85, H87 and Si5.", "eV": {"r²SCAN+rVV10": -2.92, "HSE06-D3(BJ)": -3.15, "rev-vdW-DF2": -2.68, "RPBE": -1.69}, "agreement": "The slab's 3 methods with dispersion agree on the sign, and span 0.47 eV, or 16% of r²SCAN+rVV10's value. RPBE, without dispersion, has the same sign as r²SCAN+rVV10."}], "rate_constants": {"about": "log₁₀ of rates in s⁻¹ over one saddle at one site, by harmonic transition-state theory. Each takes its method's energies, and r²SCAN+rVV10's quantum vibrations of the atoms that the zero-point terms cover, with those under 50 cm⁻¹ raised to that. The spread is that of the methods with dispersion. It isn't the whole error, since tunnelling, other paths, anharmonic motion and the other atoms' entropy are left out. None is given where a barrier is too low for the theory, or from a molecule that the method binds by under 3kT. They haven't been checked against measurements, and aren't rates of growth or etching.", "tables": [{"of": "From the path's start over the saddle. The molecule can desorb instead, so this doesn't rank gases by how readily they react.", "rates": [{"celsius": 400, "log10_per_second": {"r²SCAN+rVV10": 3.1, "HSE06-D3(BJ)": 1.6, "rev-vdW-DF2": 2.2, "RPBE": 3.1}, "spread_in_decades": 1.5}, {"celsius": 600, "log10_per_second": {"r²SCAN+rVV10": 5.8, "HSE06-D3(BJ)": 4.7, "rev-vdW-DF2": 5.1, "RPBE": 5.8}, "spread_in_decades": 1.1}, {"celsius": 800, "log10_per_second": {"r²SCAN+rVV10": 7.5, "HSE06-D3(BJ)": 6.6, "rev-vdW-DF2": 7.0, "RPBE": 7.5}, "spread_in_decades": 0.9}, {"celsius": 1000, "log10_per_second": {"r²SCAN+rVV10": 8.7, "HSE06-D3(BJ)": 8.0, "rev-vdW-DF2": 8.3, "RPBE": null}, "spread_in_decades": 0.7}]}, {"of": "Backwards from the path's end over the saddle.", "rates": [{"celsius": 400, "log10_per_second": {"r²SCAN+rVV10": -6.8, "HSE06-D3(BJ)": -7.8, "rev-vdW-DF2": -7.3, "RPBE": -5.2}, "spread_in_decades": 1.0}, {"celsius": 600, "log10_per_second": {"r²SCAN+rVV10": -1.7, "HSE06-D3(BJ)": -2.5, "rev-vdW-DF2": -2.1, "RPBE": -0.6}, "spread_in_decades": 0.8}, {"celsius": 800, "log10_per_second": {"r²SCAN+rVV10": 1.4, "HSE06-D3(BJ)": 0.8, "rev-vdW-DF2": 1.1, "RPBE": 2.4}, "spread_in_decades": 0.6}, {"celsius": 1000, "log10_per_second": {"r²SCAN+rVV10": 3.6, "HSE06-D3(BJ)": 3.1, "rev-vdW-DF2": 3.3, "RPBE": 4.4}, "spread_in_decades": 0.5}]}]}, "notes": ["CCSD(T) on a cluster gave no energy for the saddle. A closed shell or a doublet on the cluster can't stand for the slab's spin.", "RPBE's values are less sure, since the program warned of the saddle (changed order).", "ωB97M-V on a cluster gave no energy for the saddle. A closed shell or a doublet on the cluster can't stand for the slab's spin."], "states": {"about": "All of these are r²SCAN+rVV10's, unless a key names another method. An atom's number is its place in the cell, and a bonded neighbour is any atom within about 1.3 times the sum of the covalent radii, which at a saddle can be a mere contact. Energies count from the surface before the step, with any arriving gas far away. An imaginary wavenumber is from DFT's curvature along a direction that the optimiser's model gave, so its size is a lower limit. Stiff vibrations are the harmonic ones above 1300 cm⁻¹, of the atoms around the reacting bonds alone. Bader's charges are left out where their basins were doubtful, and on a slab with covalent bonds between like atoms, where their signs can mislead. Löwdin's are on another scale, and are too positive by the electrons that their orbitals miss, as their mean shows. Atoms' moments are Hirshfeld's. A slab's gap and edges are those of the whole thin slab at its k-points, surface states and underside included, so they aren't the material's own. Those points omit Γ, so they can overstate even the slab's gap, and serve only to compare states. Where a molecule has no bound empty level, its LUMO is a state of its box. The dipole is the whole cell's, and is positive where its positive end is on top.", "in_order": [{"state": "the surface before the step", "is": "a minimum", "bonded_neighbours_Å": {"Si2": "Si5 2.28, Si4 2.37, Si14 2.41", "Si5": "Si2 2.28, Si17 2.32, Si3 2.34"}, "loewdin_charges_e": {"Si2": -0.14, "Si5": 0.22, "mean of all atoms": 0.04}, "gap_eV": {"r²SCAN+rVV10": 1.0, "HSE06-D3(BJ)": 1.41}, "band_edges_from_the_vacuum_eV": {"r²SCAN+rVV10": {"highest_filled": -5.14, "lowest_empty": -4.15}, "HSE06-D3(BJ)": {"highest_filled": -5.35, "lowest_empty": -3.94}}, "dipole_e_Å": -0.07}, {"state": "the arriving gas", "is": "a molecule of SbC₃H₉", "lengths_Å": {"Sb83–C84": 2.16}, "stiff_vibrations_per_cm": [1452, 1459, 3038, 3130, 3134], "bonded_neighbours_Å": {"Sb83": "C92 2.16, C88 2.16, C84 2.16", "C84": "H87 1.09, H85 1.09, H86 1.09, Sb83 2.16"}, "loewdin_charges_e": {"Sb83": 0.75, "C84": -0.71, "mean of all atoms": 0.03}, "homo_lumo_gap_eV": {"r²SCAN+rVV10": 5.38, "HSE06-D3(BJ)": 5.57}}, {"state": "the path's start", "is": "a minimum", "energy_eV": -1.34, "lengths_Å": {"Sb83–Si2": 2.65, "C84–Si5": 4.28, "Sb83–C84": 2.13}, "stiff_vibrations_per_cm": [1445, 1454, 3041, 3145, 3155], "bonded_neighbours_Å": {"Si2": "Si5 2.35, Si14 2.36, Si4 2.36, Sb83 2.65", "Si5": "Si2 2.35, Si17 2.37, Si3 2.38", "Sb83": "C84 2.13, C88 2.13, C92 2.15, Si2 2.65", "C84": "H85 1.09, H87 1.09, H86 1.09, Sb83 2.13"}, "loewdin_charges_e": {"Si2": 0.07, "Si5": -0.27, "Sb83": 1.11, "C84": -0.71, "mean of all atoms": 0.04}, "gap_eV": {"r²SCAN+rVV10": 1.73, "HSE06-D3(BJ)": 2.15}, "dipole_e_Å": 0.7}, {"state": "the saddle", "is": "a saddle", "energy_eV": 0.29, "lengths_Å": {"Sb83–Si2": 2.65, "C84–Si5": 4.18, "Sb83–C84": 3.0}, "angles_deg": {"C84–Sb83–Si2": 94, "Sb83–C84–Si5": 64}, "imaginary_wavenumber_per_cm": 60, "stiff_vibrations_per_cm": [1392, 1395, 3093, 3264, 3281], "bonded_neighbours_Å": {"Si2": "Si5 2.33, Si4 2.35, Si14 2.38, Sb83 2.65", "Si5": "Si17 2.33, Si2 2.33, Si3 2.33", "Sb83": "C88 2.16, C92 2.19, Si2 2.65", "C84": "H85 1.08, H86 1.08, H87 1.08"}, "loewdin_charges_e": {"Si2": -0.03, "Si5": 0.0, "Sb83": 0.62, "C84": -0.52, "mean of all atoms": 0.04}, "moments_muB": {"cell": 0.0, "C84": 0.66, "Si5": -0.55}, "gap_eV": {"r²SCAN+rVV10": 1.15, "HSE06-D3(BJ)": 1.54}, "dipole_e_Å": 0.19}, {"state": "the path's end", "is": "a minimum", "energy_eV": -2.68, "lengths_Å": {"Sb83–Si2": 2.66, "C84–Si5": 1.89, "Sb83–C84": 3.73}, "stiff_vibrations_per_cm": [1440, 1445, 3033, 3113, 3125], "bonded_neighbours_Å": {"Si2": "Si5 2.35, Si4 2.36, Si14 2.37, Sb83 2.66", "Si5": "C84 1.89, Si2 2.35, Si3 2.36, Si17 2.36", "Sb83": "C92 2.17, C88 2.17, Si2 2.66", "C84": "H87 1.09, H86 1.09, H85 1.09, Si5 1.89"}, "loewdin_charges_e": {"Si2": -0.05, "Si5": 0.35, "Sb83": 0.55, "C84": -0.71, "mean of all atoms": 0.04}, "gap_eV": {"r²SCAN+rVV10": 2.04, "HSE06-D3(BJ)": 2.47}, "dipole_e_Å": 0.21}]}, "structures": {"about": "Positions in Å of the reacting groups and the atoms that hold them, with the vacuum along +z. The slab is periodic in its plane, so two bonded atoms may be printed a cell apart. The minima and saddles are r²SCAN+rVV10's.", "the path's start": "Si2 3.99 1.55 14.74; Si3 7.60 1.44 14.85; Si4 1.94 2.72 14.83; Si5 5.81 2.96 15.18; Si14 3.85 -0.02 12.99; Si17 5.77 4.02 13.06; Sb83 3.99 0.62 17.22; C84 3.09 2.16 18.38; H85 2.02 2.18 18.20; H86 3.30 1.96 19.43; H87 3.52 3.12 18.08; C88 5.89 0.56 18.19; H89 6.44 -0.33 17.88; H90 6.45 1.45 17.94; H91 5.68 0.52 19.26; C92 3.11 -1.07 18.21; H93 3.50 -2.00 17.79; H94 3.40 -0.98 19.26; H95 2.03 -1.04 18.11", "the saddle": "Si2 3.83 1.35 15.01; Si3 7.70 1.37 14.86; Si4 1.94 2.73 14.85; Si5 5.75 2.65 14.81; Si14 3.84 -0.01 13.05; Si17 5.76 4.08 12.97; Sb83 3.61 0.86 17.61; C84 3.91 3.74 18.40; H85 2.87 3.99 18.52; H86 4.50 3.49 19.28; H87 4.42 4.04 17.50; C88 5.70 0.88 18.17; H89 6.21 0.00 17.76; H90 6.19 1.79 17.83; H91 5.73 0.84 19.26; C92 3.47 -1.27 18.07; H93 3.99 -1.89 17.34; H94 3.95 -1.37 19.05; H95 2.43 -1.57 18.14", "the path's end": "Si2 3.86 1.29 15.00; Si3 7.69 1.38 14.86; Si4 1.96 2.70 14.87; Si5 5.74 2.70 14.94; Si14 3.85 -0.02 13.03; Si17 5.76 4.06 13.01; Sb83 3.72 0.80 17.61; C84 5.67 3.78 16.49; H85 4.64 4.04 16.71; H86 6.08 3.26 17.36; H87 6.23 4.70 16.36; C88 5.79 0.43 18.15; H89 6.16 -0.47 17.66; H90 6.45 1.26 17.91; H91 5.79 0.29 19.23; C92 3.27 -1.27 18.05; H93 3.76 -1.95 17.37; H94 3.66 -1.42 19.06; H95 2.19 -1.45 18.05"}, "run_times": ["relaxations with the learned potential PET-MAD and D3(BJ) (82 atoms): 29 s on 8 vCPUs (AMD EPYC).", "search for the step's paths with the learned potential PET-MAD and D3(BJ) (95 atoms): 4,166 s on 16 vCPUs (AMD EPYC).", "r²SCAN+rVV10 relaxation in our DFT code, with the learned potential PET-MAD choosing the steps, 6 runs (82 to 95 atoms): 37 to 145 s each on 16 vCPUs (AMD EPYC, Intel Xeon).", "r²SCAN+rVV10 single point in our DFT code, with a search for lower electronic states, 12 runs (82 to 95 atoms): 53 to 279 s each on 16 vCPUs (AMD EPYC, Intel Xeon).", "r²SCAN+rVV10 relaxation of a molecule in our DFT code, with the learned potential PET-MAD choosing the steps (13 atoms): 42 s on 8 vCPUs (AMD EPYC).", "r²SCAN+rVV10 single point of a molecule in our DFT code, with a search for lower electronic states (13 atoms): 45 s on 8 vCPUs (AMD EPYC).", "r²SCAN+rVV10 search for saddles and their ends in our DFT code, with the learned potential PET-MAD choosing the steps, 2 runs (95 atoms): 425 to 1,449 s each on 16 vCPUs (AMD EPYC).", "search for the lowest product with the learned potential PET-MAD and D3(BJ) (95 atoms): 259 s on 16 vCPUs (Intel Xeon).", "rev-vdW-DF2 single point in our DFT code, with a search for lower electronic states, 2 runs (82 to 95 atoms): 43 to 95 s each on 16 vCPUs (AMD EPYC, AMD EPYC 9755).", "RPBE single point in our DFT code, with a search for lower electronic states, 2 runs (82 to 95 atoms): 32 s each on 16 vCPUs (AMD EPYC).", "HSE06-D3(BJ) single point in our DFT code, with a search for lower electronic states (95 atoms): 20 s on one H100.", "ωB97M-V single point in our DFT code, with a search for lower electronic states (95 atoms): 37 s on one H100.", "rev-vdW-DF2 single point of a molecule in our DFT code, with a search for lower electronic states (13 atoms): 38 s on 8 vCPUs (Intel Xeon).", "RPBE single point of a molecule in our DFT code, with a search for lower electronic states (13 atoms): 15 s on 8 vCPUs (Intel Xeon).", "HSE06-D3(BJ) single point of a molecule in our DFT code, with a search for lower electronic states (13 atoms): 32 s on 8 vCPUs (Intel Xeon).", "HSE06-D3(BJ) single point in our DFT code, with a search for lower electronic states (82 atoms): 18 s on one H200.", "rev-vdW-DF2 single points on 3 structures in our DFT code, with a search for lower electronic states (95 atoms): 231 s on 16 vCPUs (AMD EPYC).", "RPBE single points on 3 structures in our DFT code, with a search for lower electronic states (95 atoms): 238 s on 16 vCPUs (AMD EPYC).", "HSE06-D3(BJ) single points on 3 structures in our DFT code, with a search for lower electronic states (95 atoms): 39 s on one H200.", "r²SCAN+rVV10 force constants by finite differences in our DFT code, 4 runs (82 to 95 atoms): 221 to 2,525 s each on 16 vCPUs (AMD EPYC).", "r²SCAN+rVV10 force constants by finite differences in our DFT code (13 atoms): 210 s on 8 vCPUs (Intel Xeon).", "single points of a molecule or a capped cluster in HSE06-D3(BJ), ωB97M-V, r²SCAN+rVV10, in a triple-zeta basis, in our DFT code, 4 runs (13 to 31 atoms): 10 to 58 s each on 8 vCPUs (AMD EPYC).", "CCSD(T) of a molecule or a capped cluster in a triple-zeta basis, with MP2 in a quadruple-zeta one, in our DFT code (18 atoms): 45 s on 16 vCPUs (AMD EPYC).", "CCSD(T) of a molecule or a capped cluster in a triple-zeta basis, with MP2 in a quadruple-zeta one, in our DFT code (13 atoms): 68 s on 8 vCPUs (AMD EPYC).", "CCSD(T) of a molecule or a capped cluster in a triple-zeta basis, with MP2 in a quadruple-zeta one, in our DFT code, 2 runs (31 atoms): 337 to 346 s each on 32 vCPUs (AMD EPYC)."]}